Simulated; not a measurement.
{"formula": "CsEuZnSe3", "space_group": "Cmcm", "property": "band gap", "method": {"name": "HSE06, without phonons or spin–orbit coupling", "program": "our DFT code", "known_error": "In our tests on three rock-salt chalcogenides of divalent europium, HSE06's gap was 1 to 1.5 eV narrower than the measured one, and we have no test on its other compounds."}, "notes": ["Whether the gap is direct is judged in the zone of the magnetic cell, which is twice as large as the crystal's primitive cell and folds its bands.", "With divalent europium this gap depends on the code: VASP's is usually about 0.3 eV narrower than our DFT code's.", "HSE06 with spin–orbit coupling isn't set up here for magnets.", "The remaining notes are on the crystal's structure and ground state.", "r²SCAN puts Eu's filled 4f levels too high, which narrows the gap of a compound of divalent Eu or closes it, and its volume can be 5% too small."], "caution": "The crystal's structure or ground state is in some doubt; see the notes after the results.", "values": {"band_gap_eV": 0.46, "gap_type": "indirect", "least_direct_gap_eV": 0.78, "band_gap_with_spin_orbit_eV": null}, "structure": {"cell": {"a": 4.204, "b": 15.626, "c": 11.234}, "sites": [["Cs", "4c", 0, 0.261, 0.25], ["Eu", "4a", 0, 0, 0], ["Zn", "4c", 0, 0.5412, 0.25], ["Se", "4c", 0, 0.9476, 0.25], ["Se", "8f", 0, 0.3786, 0.5644]], "relaxed_in": "r²SCAN+rVV10", "starting_structure": "a calculated one, made by putting other elements into a structure from the Materials Project or the Crystallography Open Database and relaxing it with the learned potential PET-OMat"}, "ground_state": {"method": "r²SCAN+rVV10", "program": "our DFT code", "energy_above_hull_meV_per_atom": 22, "band_gap_eV": 0.0, "magnetic_order": "antiferromagnetic", "kind_of_order_is_decided_in_this_method": false}, "notes_on_the_results": {"notes": ["The remaining notes are on the crystal's structure and ground state.", "The magnetic order is undecided, since the lowest states are too close to rank with confidence.", "r²SCAN+rVV10 can choose the wrong magnetic order in a metal."]}, "run_times": {"this_property": ["Our DFT code, HSE06 single point with band energies, 3 runs (24 atoms, 12 k-points, spin-polarised): from 63 s (bands at 5 k-points) to 73 s (bands at 4 k-points) on 32 vCPUs (AMD EPYC), summing to 3.4 min.", "Our DFT code, PBEsol+U single point (24 atoms, 4 k-points, spin-polarised): 43 s on 4 vCPUs (AMD EPYC).", "Our DFT code, PBEsol+U search for the lowest filling of the orbitals (24 atoms, 4 k-points, spin-polarised, light settings): 21 min on 4 vCPUs (Intel Xeon).", "Our DFT code, PBEsol+U single point (24 atoms, 4 k-points, spin-polarised): 26 s on 4 vCPUs (Intel Xeon).", "Together these used 3.3 vCPU-hours."]}}